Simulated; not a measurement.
{"formula": "Na3Ca3GaP4", "space_group": "P6_3mc", "property": "band gap", "method": {"name": "HSE06, without phonons or spin–orbit coupling, but for the values that name the coupling", "program": "dft", "known_error": "In our tests on 150 semiconductors to which it gave 1 to 4 eV, HSE06 missed the measured gap by 0.3 eV on average, and was up to about 1 eV too narrow in ionic ones."}, "structure": {"cell": {"a": 9.15, "c": 7.017}, "sites": [["Na", "6c", 0.1364, 0.8636, 0], ["Ca", "6c", 0.4757, 0.5243, 0.3272], ["Ga", "2b", "1/3", "2/3", 0.7064], ["P", "2b", "1/3", "2/3", 0.0551], ["P", "6c", 0.1913, 0.8087, 0.5998]], "relaxed_in": "r²SCAN", "starting_structure": "a measured one from the Crystallography Open Database"}, "values": {"band_gap_eV": 1.5, "gap_type": "direct", "valence_top_at": "Γ", "conduction_bottom_at": "Γ", "least_direct_gap_eV": 1.5, "band_gap_with_spin_orbit_eV": 1.49}, "ground_state": {"method": "r²SCAN", "program": "dft", "energy_above_hull_meV_per_atom": 0, "band_gap_eV": 1.14, "magnetic_order": "none"}, "notes_on_the_results": {"notes": ["The gap with spin–orbit coupling is HSE06's, less the 0.01 eV that the coupling takes from the gap in r²SCAN on this structure."]}, "run_times": {"this_property": ["HSE06 single point with band energies (22 atoms, 36 k-points, bands at 1 k-point): 52 s on 16 vCPUs (AMD EPYC).", "r²SCAN+SOC single point with band energies (22 atoms, 36 k-points, with a search for the band edges over many further k-points): 96 s on 16 vCPUs (AMD EPYC).", "Together these used 39 vCPU-minutes.", "Of these, the runs added for a study of the band edges with spin–orbit coupling (methods run: r²SCAN+SOC) used 26 vCPU-minutes.", "A calculation may also rest on runs that weren't added for it."]}}